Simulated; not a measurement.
{"formula": "Ba5Ca", "space_group": "Cmmm", "property": "magnetic ground state among collinear orders", "method": {"name": "r²SCAN", "program": "dft", "known_error": "On metals with no moment on V to Ni or in an f shell in our tests, it told rightly whether a magnet has a net moment or is an antiferromagnet in 4 of 7, gave moments to 7 of 18 that have no magnetic order, and made weak magnets' moments several times too large. Its competing phases and elements may have used any of our builds. Put on one zero, their energies agreed within 0.13 meV per atom in nine of ten, but about one magnetic run in fifty ended in another state."}, "notes": ["The moments are spins alone, and a site's is that within a sphere whose radius is about 0.4 of its atom's shortest bond.", "A label such as Ba1 counts that element's sites, in the structure's order."], "caution": "Some of these results are doubtful; see the notes after them.", "values": {"magnetic_order": "ferromagnetic", "kind_of_order_is_decided_in_this_method": false, "net_moment_μB_per_formula_unit": 0.79, "magnetisation_T": 0.025, "site_moments_μB": {"Ba1": 0.21, "Ba3": 0.14, "Ca": -0.08}, "spin_polarisation_at_fermi_level_percent": -22, "list_of_orders": [{"order": "parallel spins", "energy_meV_per_magnetic_atom": 0}, {"order": "spins opposed in none of the Ba1–Ba1 pairs at 4.94 Å, all at 7.07 Å and half at 11.23 Å", "energy_meV_per_magnetic_atom": 11.6}, {"order": "spins opposed in all of the Ba1–Ba1 pairs at 4.94 Å, none at 7.07 Å and none at 11.23 Å", "energy_meV_per_magnetic_atom": 30}, {"order": "spins opposed in all of the Ba1–Ba1 pairs at 4.94 Å, none at 7.07 Å and all at 11.23 Å", "energy_meV_per_magnetic_atom": 38}]}, "structure": {"cell": {"a": 7.059, "b": 21.343, "c": 4.944}, "sites": [["Ba", "2a", 0, 0, 0], ["Ba", "4i", 0, 0.3407, 0], ["Ba", "4j", 0, 0.1645, 0.5], ["Ca", "2c", 0.5, 0, 0.5]], "relaxed_in": "r²SCAN", "starting_structure": "a calculated one from the Alexandria database"}, "ground_state": {"method": "r²SCAN", "program": "dft", "energy_above_hull_meV_per_atom": 1}, "notes_on_the_results": {"notes": ["By their coarse meshes of k-points, the list's energies can be several meV off.", "The polarisation is averaged over about 0.1 eV, and is negative since it favours the minority spin.", "The magnetic order is undecided, since the lowest states are too close to rank with confidence. One of them has opposed spins and no net moment, and the values are for another. DFT often gives a metal weak moments that the real one lacks, so this one's may not be real.", "This is the lowest state found from eight collinear starts. The list's distances and energies, per magnetic atom, are from rougher runs with fewer k-points, on the structure relaxed from parallel spins. With the two compared states relaxed and with the full k-points, the best other state lies 3.2 meV per magnetic atom higher. The list leaves out further states, from +39 up. The atoms that count as magnetic here are 3/5 of the Ba.", "The best other state, which lay at +56 meV per magnetic atom in the rougher runs, has relaxed into a structure that differs from the ground state's by a strain of up to 5.8% and shifts of up to 0.22 Å. A start with parallel spins that is relaxed from there reaches no clearly lower form."]}}